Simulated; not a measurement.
{"formula": "BiSeI", "space_group": "P2_1/m", "property": "refractive index and optical absorption", "method": {"name": "r²SCAN+rVV10 by independent particles, moved to HSE06's gap, without excitons, local fields, phonons or spin–orbit coupling", "program": "dft", "known_error": "In our test on PbTe, whose gap spin–orbit coupling nearly closes, this method falsely made it a solar cell of 28% efficiency."}, "notes": ["Local fields would lower the index and the absorption most for light polarised perpendicular to its layers. In our tests on four layered semiconductors, that index less the one within the layers was 0.2 to 0.6 too high, so a large birefringence may be half the real one, and a small one many times too small or of the wrong sign. If p, d or f levels of Bi and I form a band edge, spin–orbit coupling mixes them, which can shrink the spread between polarisations.", "The onsets share the error of HSE06's gap. In our tests on 56 compounds of Tl, Pb or Bi, HSE06 without spin–orbit coupling missed the measured gap by 0.5 eV on average, and was usually too wide.", "Coordinates of k are in the reciprocal axes of the conventional cell.", "The remaining notes are on the crystal's structure and ground state.", "Without spin–orbit coupling, the gap in r²SCAN+rVV10 of a compound of Pb, Bi or Po can be far wider than the real one, as it is in PbTe and Bi₂Te₃.", "With spin–orbit coupling a gap in r²SCAN+rVV10 is usually too narrow, so it needn't be nearer the real one than the gap without."], "caution": "Some of these results are doubtful; see the notes after them.", "values": {"refractive_index_at_long_wavelengths": 3.0, "electronic_permittivity": 8.99, "refractive_index_at_589_nm": 3.53, "refractive_index_at_589_nm_by_polarisation": {"at 16° from c": 3.3, "at 14° from a": 3.61, "along b": 3.66}, "birefringence_at_long_wavelengths": 0.223, "birefringence_at_589_nm": 0.363, "abbe_number": null, "onset_of_direct_absorption_at_1_per_μm_eV": 2.26, "onset_above_band_gap_eV": 0.37, "onset_of_direct_absorption_at_10_per_μm_eV": 2.72, "direct_absorption_at_589_nm_per_μm": 0.22, "efficiency_of_an_ideal_solar_cell_0.5_μm_thick_by_direct_absorption_percent": 15.0}, "structure": {"cell": {"a": 7.513, "b": 4.218, "c": 6.795, "beta": 92.44}, "sites": [["Bi", "2e", 0.2214, 0.25, 0.0178], ["Se", "2e", 0.9223, 0.25, 0.7554], ["I", "2e", 0.6031, 0.25, 0.2804]], "relaxed_in": "r²SCAN+rVV10", "starting_structure": "a calculated one from the Open Quantum Materials Database"}, "ground_state": {"method": "r²SCAN+rVV10", "program": "dft", "energy_above_hull_meV_per_atom": 8, "magnetic_order": "none"}, "notes_on_the_results": {"notes": ["Spin–orbit coupling takes much of HSE06's gap, so this spectrum, which lacks it, may be far from the real one.", "Every transition is moved up by 0.32 eV, which makes the least direct gap 2.09 eV, as in HSE06. The band gap in HSE06 is 1.89 eV, and without phonons nothing is absorbed between the two.", "The transition across r²SCAN+rVV10's least direct gap, at the zone-boundary point k = (0, 0, 0.5), is allowed: its Kane energy 2|p|²/m is 1.11 eV, as a mean over polarisations.", "Some polarisation reaches 1 per μm at 2.12 eV, and at 2.40 eV all of them do, a spread of 0.28 eV. The first polarisation lies at 34° from c and the last at 46° from c, 80° apart.", "Up to 9 eV, the mean ε₂, smoothed by 0.1 eV, has peaks of 19 at 4.3 eV and 5.3 at 8.7 eV.", "Light of 589 nm lies above the direct gap, so the index there is the real part of a complex one, which we haven't tested and which can change fast with the wavelength. The mean index rises by 0.5798 from 656 to 486 nm, for an Abbe number of 4.4, which doesn't count, since the crystal absorbs at or near those wavelengths.", "Sunlight (AM1.5G) offers 17.3 mA/cm² above the band gap of 1.89 eV, of which a film 500 nm thick on a mirror, with no reflection at its front, absorbs 10.4 by direct transitions. With only the radiative loss of a perfect absorber with that gap, a film's efficiency would be 15.0%.", "Spin–orbit coupling, which is left out, narrows the least direct gap by 0.94 eV, and may move the onsets by as much. The absorption at 589 nm could then be much stronger. A solar cell's efficiency could be far from this one.", "The remaining notes are on the crystal's structure and ground state.", "The crystal lies 8 meV per atom above another structure of this formula, a measured one (COD 2010577) in space group Pnma."]}, "run_times": {"this_property": ["HSE06 single point with band energies (6 atoms, 48 k-points, bands at 4 k-points): 30 s on 16 vCPUs (Intel Xeon).", "r²SCAN+rVV10 single point with independent-particle optics (6 atoms, 80 k-points, 20-point k-mesh for the optics, 86 bands, k·p interpolation between the k-points): 87 s on 4 vCPUs (Intel Xeon).", "r²SCAN+rVV10 single point with independent-particle optics (6 atoms, 80 k-points, 1 k-point for the optics, 13 empty bands): 40 s on 4 vCPUs (Intel Xeon).", "Together these used 16 vCPU-minutes."]}}